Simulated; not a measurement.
{"step": "MoO2Br2* + Si* → MoO2Br* + SiBr*", "face": "Mo(111)", "about": "Part of a network of reactions for the thermal atomic layer deposition of Mo on itself. The slab was cut from the crystal at rev-vdW-DF2's lattice (a = 3.149 Å), and is 9.7 Å thick, with its lowest 50% of atoms held. In rev-vdW-DF2 its surface energy is 8% above that of the lowest face that was tried, (110). In rev-vdW-DF2's tests of this slab with Cl, CO and an adatom, a finer k-mesh than the energies' moved an energy of adsorption by up to 0.03 eV (1.5%), a wider cell (where the site was the same) by 0.010 eV (0.6%), and more held layers by 0.06 eV (3.7%), where the percentages are of those energies' mean size.", "method": "Plane-wave PAW DFT in our DFT code. rev-vdW-DF2 made the structures and vibrations, from starts that learned potentials proposed, and r²SCAN+rVV10, optB88-vdW and RPBE are single points on those structures. optB88-vdW is close kin to rev-vdW-DF2, so their agreement shows little, and RPBE has no dispersion, so it binds large fragments too weakly. A star marks what is adsorbed. Each fragment is alone in its cell on a clean face, where a film that grows is crowded and rough. Energies are electronic, with no zero-point energy unless they say so. The slab is Mo84, with its lowest 42 atoms held, in a cell of 1.20 nm² by 25 Å, with a dipole correction. Its k-mesh is 2×2 shifted for structures and 3×3 shifted for energies, which are extrapolated from a Gaussian smearing of 0.2 eV. Each energy had a search for lower electronic states. rev-vdW-DF2's also tested for a magnet, and the other methods have spin only where it found one. Wavenumbers are with the slab held still, so by the reduced mass the stretch of a bond to one of its atoms is too low, by up to about half where that atom is much the lighter. Reactants and products are each at their lowest found, and apart, from runs that aren't among those timed here. For a metal complex that any cycle doses, a whole silane, H2, O2, O3 and N2O, that is only among the forms in which it lands from the gas. Atoms count as bonded within 1.22 times the sum of their covalent radii plus 0.1 Å, and hollows of different stacking aren't told apart.", "search": "The learned potential PET-MAD began 36 scans and 80 guesses with the bonds half made, and refined the lowest, which it also tried at 24 other places. Another learned potential climbed from 32 copies of the lowest tops. DFT tried 2 of the lowest paths, and a lower one may exist. Moves between sites and conformers are taken to be faster than the step. One calculator jumped between all these structures, which is the likely cause of any warning on its trajectory's energy.", "known_errors": ["Against 15 barriers of small molecules on Ru, Rh, Ir and NiAl, derived from measurements (three are those of functionals that match molecular beams, one of them RPBE), the mean absolute error was 0.41 eV (46% of the mean size) in rev-vdW-DF2, 0.50 (55%) in r²SCAN+rVV10, 0.35 (39%) in optB88-vdW and 0.16 (18%) in RPBE. On average rev-vdW-DF2 put the 7 from the gas 0.56 eV (77%) too low, the 5 splittings on the surface 0.29 eV (31%) too low and the 3 recombinations 0.28 eV (22%) too high. In rev-vdW-DF2, 29 differences between them of over 0.2 eV (0.87 on average) were 58% off, and 86% had the right sign. So rev-vdW-DF2 missed our pass mark (0.2 eV and 25%, with differences under 50% off and 85% right in sign). RPBE met it. Trends between faces are barely tested. No measured case had a halogen, a precursor or a large ligand, or was on Mo or a silicide.", "In all 26 whole reactions that were checked against tabulated enthalpies (of metal halides, carbonyls and RuO₄), all four methods put the way from the gaseous precursor to the film too far uphill, by a mean 1.6 to 1.9 eV a molecule (47% to 57% of the mean size). Their spread doesn't show this error, and how it's shared among the steps is unknown.", "A random 162 steps were searched again on PET-MAD alone, about three times as hard and from another seed. In rev-vdW-DF2 its top was over 0.1 eV lower (about 14% of a typical barrier) in 24, and that much higher in 11. Only 10 of the lower ones were converged saddles that lead to the products, and those were at most 0.5 eV lower.", "As a test of the program alone, VASP made r²SCAN+rVV10 single points on the same structures for 1099 steps of smaller fragments without spin. Its barriers differed from our DFT code's by a mean 0.004 eV (0.6% of their mean size), and by at most 0.03."], "outcome": "The top is a saddle that was converged on DFT's forces, with a negative curvature along its mode. DFT relaxations from its two sides gave the structures before and after it. Those could stop at 0.05 eV/Å, so either may be a shelf and no true minimum.", "top_above_the_reactants_eV": {"rev-vdW-DF2": 0.92, "r²SCAN+rVV10": 1.07, "optB88-vdW": 0.91, "RPBE": 0.8, "range": "0.27 eV, 29% of their mean size (0.16 eV without RPBE)"}, "rates": {"about": "By transition-state theory, at kT/h over the highest in free energy of the top and the two sides, with no tunnelling, diffusion or count of equivalent paths. Where two fragments meet, a constant is per site, and is to be multiplied by both coverages. The adsorbate's atoms vibrate harmonically on a rigid slab, with imaginary modes and those under 50 cm⁻¹ raised to that, which understates the entropy of what is loosely bound.", "°C": [200, 300, 400], "forward": {"rev-vdW-DF2_zero_point_change_to_the_top_eV": 0.01, "rev-vdW-DF2_prefactor_over_the_top_at_300_°C_per_s": "1.6e+12", "log10_rate_constant_per_s": {"rev-vdW-DF2": [2.4, 4.1, 5.3], "r²SCAN+rVV10": [0.7, 2.7, 4.1], "optB88-vdW": [2.5, 4.2, 5.4], "RPBE": [3.6, 5.1, 6.2], "range": [2.9, 2.4, 2.1], "range_without_RPBE": [1.8, 1.5, 1.3]}}}, "in_rev-vdW-DF2": {"apart": {"MoO2Br2*": "Mo to 7 Mo; Br to 2 Mo (×2); O to 1 Mo; O to 2 Mo", "Si*": "Si to 7 Mo", "MoO2Br*": "Mo to 7 Mo; Br to 1 Mo; O to 2 Mo (×2)"}, "along_the_path": {"before": {"eV_against_the_top_on_the_structures_mesh": -0.87, "parting_Mo1–Br3_Å": 2.71, "forming_Br3–Si6_Å": 3.73, "bonded": "Mo to 7 Mo; Br to 3 Mo; Br to 2 Mo; O to 1 Mo; O to 2 Mo; Si to 7 Mo"}, "top": {"eV_against_the_top_on_the_structures_mesh": 0.0, "parting_Mo1–Br3_Å": 3.55, "forming_Br3–Si6_Å": 2.66, "bonded": "Mo to 7 Mo; Br to 2 Mo; Br to 1 Mo; O to 1 Mo; O to 2 Mo; Si to 7 Mo"}, "after": {"eV_against_the_top_on_the_structures_mesh": 0.0, "parting_Mo1–Br3_Å": 3.87, "forming_Br3–Si6_Å": 2.56, "bonded": "Mo to 7 Mo; Br to 2 Mo; Br to 1 Mo; O to 1 Mo; O to 2 Mo; Si to 7 Mo"}}, "at_the_top": {"bonds_to_the_slab_Å": {"Mo1–Mo(s)": [2.57, 2.69, 2.82, 2.91, 2.98, 3.04, 3.26], "Br2–Mo(s)": [2.62, 2.76], "Br3–Mo(s)": [2.66], "O4–Mo(s)": [1.83], "O5–Mo(s)": [2.02, 2.03], "Si6–Mo(s)": [2.52, 2.63, 2.64, 2.67, 2.86, 2.95, 2.97]}, "own_bonds_Å": {"Mo1–Br2": 2.67, "Mo1–O4": 2.06, "Mo1–O5": 2.0, "Br3–Si6": 2.66}, "bader_charge_e": -2.31, "bader_charges_e": {"Mo1": 0.87, "Br2": -0.49, "Br3": -0.48, "O4": -0.95, "O5": -1.03, "Si6": -0.22}, "work_function_eV": {"clean": 4.27, "with_it": 4.84}, "d_band_centre_of_the_bonded_atoms_when_clean_eV": -0.17, "largest_move_of_a_slab_atom_Å": 0.27, "wavenumbers_cm-1": "21i 56 66 93 136 140 141 167 177 200 240 255 290 356 428 469 523 666", "structure_Å": "Mo1 0.00 0.00 1.07; Br2 1.76 -1.80 1.96; Br3 0.03 3.11 2.78; O4 -1.25 -1.40 1.91; O5 -1.64 1.14 1.20; Si6 1.02 4.60 0.81; Mo(s) 0.13 0.13 -1.50; Mo(s) 1.82 2.11 -0.61; Mo(s) -2.39 0.60 -0.61; Mo(s) 0.97 -2.32 -0.64; Mo(s) -0.65 2.62 0.26; Mo(s) 2.73 -0.24 0.10; Mo(s) -1.65 -1.94 0.21; Mo(s) 0.98 4.50 -1.70; Mo(s) -1.50 5.02 -0.67; Mo(s) 2.64 6.40 -0.71; Mo(s) 0.14 6.94 0.03; Mo(s) 3.50 4.00 0.04"}}, "notes": ["SiBr* has no energy, as it relaxed to Br* + Si*."], "run_times": ["a search for a fragment's poses with the learned potential PET-MAD (89 atoms): 1,003 s on 16 vCPUs (AMD EPYC).", "a search for a step's saddles with the learned potential PET-MAD (90 atoms): 1,090 s on 16 vCPUs (AMD EPYC).", "rev-vdW-DF2 search for a saddle and its ends in our DFT code, with the learned potential PET-MAD choosing the steps (90 atoms): 1,530 s on 16 vCPUs (AMD EPYC).", "rev-vdW-DF2 relaxation of a slab in our DFT code (84 atoms): 71 s on 16 vCPUs (Intel Xeon).", "rev-vdW-DF2 single point on a slab in our DFT code, with a search for lower electronic states, 3 runs (84 to 90 atoms): 55 to 1,401 s each on 16 vCPUs (AMD EPYC, Intel Xeon).", "r²SCAN+rVV10 single point on a slab in our DFT code, with a search for lower electronic states, 2 runs (84 to 90 atoms): 183 to 258 s each on 16 vCPUs (AMD EPYC).", "optB88-vdW single point on a slab in our DFT code, with a search for lower electronic states, 2 runs (84 to 90 atoms): 81 to 192 s each on 16 vCPUs (Intel Xeon).", "RPBE single point on a slab in our DFT code, with a search for lower electronic states, 2 runs (84 to 90 atoms): 69 to 168 s each on 16 vCPUs (AMD EPYC, Intel Xeon).", "searches for saddles and their ends with a learned potential, and not DFT (90 atoms): 30 s on one shared H100.", "rev-vdW-DF2 force constants of an adsorbate by finite differences in our DFT code (90 atoms): 2,431 s on 16 vCPUs (Intel Xeon)."]}